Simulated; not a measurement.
{"formula": "AcSF", "space_group": "P4/nmm", "property": "point defect", "of": {"defect": "F on S's site"}, "method": {"name": "r²SCAN supercell at one k-point, searched from several starting structures in PBEsol, corrected for its size, and set against HSE06's band edges", "program": "VASP 6.6.1, with our DFT code for the band edges and the permittivity, and pydefect 0.10.1 for the correction", "known_error": "This sort of defect wasn't checked systematically, but donors' levels deeper than 0.1 eV were 0.4 eV from measured ones on average, and anion vacancies' 0.6 eV; formation energies were 0.5 eV off for Schottky and Frenkel pairs, nearly all in halides, and a like calculation of neutral oxygen vacancies was 0.8 eV off."}, "notes": ["Charges from +1 to −1 were calculated, in a supercell of 48 atoms whose images lie 11.0 Å apart. There, at one mean-value k-point, away from Γ, VASP relaxed ten defect structures with PBEsol, and then, with r²SCAN, the best at each charge that the defect held. A relaxation stops, often at its first step in the second functional, once it is predicted to gain under 4 meV more in the first or 8 meV in the second, and that gain is counted. One that runs out of steps may have up to 50 meV left. The size correction (after Kumagai and Oba) uses a static permittivity of 15.4 to 15.9 by axis.", "The remaining notes are on the crystal's structure and ground state.", "The gap in r²SCAN is typically 20 to 30% too narrow, by our tests."], "caution": "Some of these results are doubtful; see the notes after them.", "values": {"host_band_gap_eV": 2.92, "stable_charges": [1, 0], "transition_levels": [{"charges": "+1/0", "above_valence_band_eV": 2.89, "below_conduction_band_eV": 0.02, "kind": "shallow donor"}], "formation_energy_with_fermi_level_at_valence_band_top_eV": {"+1": -2.39, "0": 0.51}, "formation_energy_with_fermi_level_in_mid_gap_eV": -0.93, "growth_for_these_energies": {"favours_the_defect": "most", "chemical_potentials_from_elements_at_0_K_eV": {"F": -5.94, "S": -4.04}, "in_equilibrium_with": ["solid Ac₂SF₄ from Alexandria", "solid AcS (structure by analogy)"]}, "opposite_growth": {"chemical_potentials_from_elements_at_0_K_eV": {"F": -4.01, "S": 0.0}, "in_equilibrium_with": ["solid AcS₂ (structure by analogy)"], "adds_to_formation_energy_eV": 2.12}}, "structure": {"origin_choice": 2, "cell": {"a": 4.218, "c": 7.1}, "sites": [["Ac", "2c", 0.25, 0.25, 0.2299], ["S", "2c", 0.25, 0.25, 0.6566], ["F", "2a", 0.75, 0.25, 0]], "relaxed_in": "r²SCAN", "starting_structure": "a guess, made by putting other elements into another crystal's structure, and relaxing or resizing it with learned potentials"}, "ground_state": {"method": "r²SCAN", "program": "our DFT code", "energy_above_hull_meV_per_atom": 0, "magnetic_order": "none"}, "notes_on_the_results": {"notes": ["Aligned by the mean electrostatic potential, HSE06's valence-band top lies 0.46 eV below r²SCAN's, and its conduction-band bottom 0.05 eV above r²SCAN's, whose gap is 2.41 eV with the supercell's settings. These values leave out spin–orbit coupling, which narrows the ground state's gap by 0.07 eV. Unless it is said below, a deep level stays put while those edges move, so its depth changes by that edge's shift.", "The level (+1/0) is shallow: no deeper state of its electron was found by a search that began in PBEsol, and a hydrogen-like model with a calculated band mass of 0.43 free-electron masses binds it by roughly 0.024 eV.", "At a charge of +1, it has 3 Ac at 2.64 to 3.17 Å and 3 F at 2.80 to 3.10 Å, where S had 5 Ac at 3.03 to 3.09 Å and 4 F at 3.22 Å (of which 2 Ac are now 3.62 Å away and 1 F is now 3.44 Å away), and lies 0.6 Å off the site.", "At a charge of −1 the extra electrons spread widely from each of the search's usual starting structures that settled in PBEsol, whose conduction band lies too low. So four distorted starting structures were relaxed again at a k-point where that band lies 0.68 eV higher. None gave a settled structure with those electrons localised in the gap. A DX centre isn't ruled out.", "F₂ is taken as no richer than at 1000 K and 1 bar, and all else is at 0 K. With the Fermi level less than 2.39 eV above the valence-band top its energy is below zero, so it would form until it had pushed the Fermi level back.", "Only the nearest neighbours are listed, so longer bonds may be left out. HSE06 often makes so wide a gap too narrow, by a few tenths of an eV or, in the widest, by over 2 eV, so levels may lie further from one edge or both than is given, and one just inside the true gap may be missed. The edges' error also passes into the formation energies of charged states, and of those with a shallow or localised carrier."]}, "run_times": {"this_property": ["Our DFT code, r²SCAN single point (6 atoms, 64 k-points): 4 s on 4 vCPUs (Intel Xeon).", "Our DFT code, HSE06 single point with band energies (6 atoms, 64 k-points, bands at 1 k-point): 24 s on 16 vCPUs (AMD EPYC).", "Our DFT code, r²SCAN single point with band energies (6 atoms, 144 k-points, bands at 4 k-points): 7 s on 4 vCPUs (Intel Xeon).", "Our DFT code, r²SCAN DFPT Γ-point phonons, permittivity and Born charges with their ground state (6 atoms, 128 k-points, 128-point k-mesh for the field's response in a reduced basis, 864-point k-mesh for the sum of the electric susceptibility): 65 s on 16 vCPUs (Intel Xeon).", "pydefect, finite-size charge corrections, 9 runs: 2 to 3 s each on 4 vCPUs (AMD EPYC), summing to 25 s.", "Its runs, timed or not, include those on the perfect crystal, and any on an element, but not those behind its hull of competing phases."]}}